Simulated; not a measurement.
{"formula": "CaYCuTeSe2", "space_group": "Cmcm", "property": "point defect", "of": {"defect": "F on Se's site"}, "method": {"name": "DD-RSH-CAM supercell at one k-point, with the atoms held where r²SCAN+rVV10 left them after a search in PBEsol, and corrected for its size", "program": "VASP 6.6.1, with our DFT code for the band gap and the permittivities, and pydefect 0.10.1 for the correction", "known_error": "Seventeen donors' levels were 0.19 eV from measured ones on average, but the six deeper than 0.1 eV were 0.4 off and the worst 1.7."}, "notes": ["Charges from +1 to −1 were calculated, in a supercell of 60 atoms whose images lie 11.1 Å apart. There, at one mean-value k-point, away from Γ, VASP relaxed ten defect structures with PBEsol, and then, with r²SCAN+rVV10, the best at each charge that the defect held. A relaxation stops, often at its first step in the second functional, once it is predicted to gain under 4 meV more in the first or 8 meV in the second, and that gain is counted. One that runs out of steps may have up to 50 meV left. The size correction (after Kumagai and Oba) uses a static permittivity of 13.1 to 17.3 by axis.", "Only the nearest neighbours are listed, so longer bonds may be left out.", "A shallow level's depth isn't the hybrid's own, since the model takes its mass and permittivity from the study in r²SCAN.", "The remaining notes are on the crystal's structure and ground state.", "r²SCAN+rVV10 puts Cu's and Ag's filled d levels too high, so such a compound's gap is typically 0.6 to 1.1 eV too narrow, and can close."], "values": {"host_band_gap_eV": 1.74, "stable_charges": [1, 0], "transition_levels": [{"charges": "+1/0", "above_valence_band_eV": 1.7, "below_conduction_band_eV": 0.04, "kind": "shallow donor"}]}, "structure": {"cell": {"a": 4.034, "b": 13.549, "c": 11.07}, "sites": [["Ca", "4c", 0, 0.2187, 0.25], ["Y", "4a", 0, 0, 0], ["Cu", "4c", 0, 0.5242, 0.25], ["Te", "4c", 0, 0.9013, 0.25], ["Se", "8f", 0, 0.3648, 0.5766]], "relaxed_in": "r²SCAN+rVV10", "starting_structure": "a calculated one from the Open Quantum Materials Database"}, "ground_state": {"method": "r²SCAN+rVV10", "program": "our DFT code", "energy_above_hull_meV_per_atom": 41, "magnetic_order": "none"}, "notes_on_the_results": {"notes": ["VASP then ran DD-RSH-CAM on three of the defect's structures and on the perfect cell, with the atoms held. Those are the states that were stable in r²SCAN or might become so, and the hybrid hasn't tested any other charge. The valence-band top is the perfect cell's highest level, moved by r²SCAN's step from its k-point to the true top, and the gap of 1.7 eV is DD-RSH-CAM's by our DFT code. These values leave out spin–orbit coupling, which narrows the ground state's gap by 0.07 eV. DD-RSH-CAM's share of exact exchange falls from 100% at short range to 14% at long range, which is the inverse of the crystal's electronic permittivity, and is half way between at 0.4 Å. In our tests DD-RSH-CAM gives Cu₂O its measured gap, but makes those of CuCl, CuBr and CuI 0.5 to 0.8 eV too wide.", "As the Fermi level rises through the gap, the defect's charge goes from +1 to 0. (+1/0) is shallow: no deeper state of its electron was found, and a hydrogen-like model with a calculated band mass of 0.77 free-electron masses binds it by roughly 0.045 eV. No negative state was found to be stable in the gap (though the crossing (+1/−1) lies only 0.19 eV inside the conduction band).", "Counting from the valence-band top, the study from r²SCAN+rVV10's energies, in HSE06's gap of 1.5 eV, has (+1/0) shallow, about 0.045 eV from the conduction-band bottom by a hydrogen-like model.", "At a charge of +1, it has 2 Y at 2.22 Å, where Se had 1 Cu at 2.44 Å, 2 Y at 2.85 Å and 2 Ca at 3.01 Å (of which 2 Ca are now 3.97 Å away and 1 Cu is now 3.23 Å away), and lies 0.9 Å off the site, and one Cu atom has moved 1.0 Å away from the defect's site.", "In DD-RSH-CAM some of the charge is in a band at a charge of 0, so that state is left out.", "These further numbers aren't settled. A state at a charge of 0 isn't counted, since some of the charge is in a band. If it is counted, then by DD-RSH-CAM's own states, at +1, 0 and −1, (+1/0) lies 0.12 eV inside the conduction band. The energy of so spread an electron depends on the cell. At its one k-point, the perfect crystal's lowest empty level lies 0.45 eV above the conduction-band bottom, and the electron gains up to 0.22 eV by exchange with itself."]}, "run_times": {"this_property": ["Our DFT code, r²SCAN DFPT permittivity and Born charges with their ground state (12 atoms, 96 k-points, further k-points of its own for the field's response): 83 s on 16 vCPUs (AMD EPYC).", "Our DFT code, RPA@r²SCAN dielectric matrix at one q-point with its ground state (12 atoms, 3 k-points, 1,262 empty bands, 150 eV screening cutoff): 30 s on 16 vCPUs (AMD EPYC).", "Our DFT code, DD-RSH-CAM single point (12 atoms, 81 k-points): 2.2 min on 16 vCPUs (AMD EPYC).", "Our DFT code, DD-RSH-CAM's screened stand-in single point with band energies (12 atoms, 81 k-points, bands at 1 k-point): 2.5 min on 16 vCPUs (AMD EPYC).", "Our DFT code, r²SCAN single point, 2 runs (12 atoms): 12 s (40 k-points) and 36 s (144 k-points) on 4 vCPUs (AMD EPYC).", "Our DFT code, r²SCAN single point with band energies, 2 runs (12 atoms, 40 k-points): 16 s (bands at 4 k-points) and 27 s (bands at 52 k-points) on 4 vCPUs (AMD EPYC).", "Our DFT code, HSE06 single point with band energies (12 atoms, 81 k-points, bands at 1 k-point): 2.6 min on 16 vCPUs (AMD EPYC).", "Our DFT code, r²SCAN single point with band energies (12 atoms, 96 k-points, bands at 4 k-points): 21 s on 4 vCPUs (Intel Xeon).", "Our DFT code, r²SCAN DFPT Γ-point phonons, permittivity and Born charges with their ground state (12 atoms, 96 k-points, further k-points of its own for the field's response): 2.7 min on 16 vCPUs (Intel Xeon).", "pydefect, finite-size charge corrections, 11 runs: 2 s each on 4 vCPUs, summing to 22 s.", "Its runs, timed or not, include those on the perfect crystal, and the semilocal search for the defect's structures."]}}